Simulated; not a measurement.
{"step": "the N vacancy + H₂ → 2 H on its cations, in a cell of charge +1", "site": "a vacancy of N", "place": "3.4 Å into the amorphous Si₃N₄ from interface 1, the metal face, (0001), of Al₀.₂₅Ga₀.₇₅N under Si₃N₄", "stack": "Si₃N₄ on the polar faces of Al₀.₂₅Ga₀.₇₅N", "series": ["the reactions of one N vacancy (at N262, a vacancy of N) in a stack of Si₃N₄ on the polar faces of Al₀.₂₅Ga₀.₇₅N, by the reagent", "the step the N vacancy + H₂ → 2 H on its cations, in a cell of charge +1, at the N vacancy of amorphous Si₃N₄ in a stack of Si₃N₄ on the polar faces of Al₀.₂₅Ga₀.₇₅N, by its depth at interface 1, the metal face, (0001), of Al₀.₂₅Ga₀.₇₅N under Si₃N₄", "the N vacancy + H₂ → 2 H on its cations, in a cell of charge +1, at the vacancy that N262 leaves in a stack of Si₃N₄ on the polar faces of Al₀.₂₅Ga₀.₇₅N, and in stacks of the same bonding, by the channel's share of Al"], "model": "The clean cell has 292 atoms and is 11.5 × 11.5 Å in the plane. It repeats 12 Å of Al₀.₂₅Ga₀.₇₅N and 11 Å of amorphous Si₃N₄, with no vacuum. In the plane the Al₀.₂₅Ga₀.₇₅N has r²SCAN's lattice constant of GaN (a = 3.184 Å). About a quarter of each plane's cations are Al, at random, but its band edges are an ordered alloy's. The film is one small network of about 3.0 g/cm³, which stands in for the glass. 10% of its atoms are H, which its band edges and permittivity leave out. Interface 1 has ten Ga–N and three Al–N bonds to the film. Interface 2 has seven N–Si bonds to the film, with three threefold N atoms left unbonded to it. Both faces' bonding was chosen by counting electrons, to fill every bond and to offset the crystal's polarisation. In r²SCAN the highest filled level, which lies mostly on N in the film, is 0.5 eV over the channel's valence edge. The cell has one twofold N atom, five fourfold N atoms and one fivefold Si atom. The cell has the bonds of a model of Si₃N₄ on the polar faces of GaN. That is one of 48 networks that were annealed by switching bonds under a model of springs, with 21 H atoms on chosen sorts of site. The learned potential PET-MAD relaxed the lowest, and r²SCAN chose among eight for a low energy, a clean gap, a small field in the channel and a usual density. The cell was aged until 47 anneals and pushes with PET-MAD proposed nothing that r²SCAN put 0.01 eV lower. r²SCAN then relaxed its atoms and its period. A real interface has many local structures, and this is only one.", "method": "Plane-wave PAW DFT in our DFT code, with waves that fade out about a cutoff of 510 eV and end at 561, the one k-point (¼, ¼, ¼) and 0.01 eV of Gaussian smearing. A model of springs sketched routes for this step, with its possible partners and the sides from which they meet. A learned potential followed those, and proposed 2 routes. The meta-GGA r²SCAN took a single point at each one's top, and relaxed the ends of the lowest 1, with all atoms free in a fixed lattice. It ran a climbing-image nudged elastic band of five inner images on 1 of them. The screened hybrid HSE06 then relaxed that route's ends and band again. The values in the double range-separated hybrid HISS are single points on HSE06's structures. A charge's periodic images are removed by this study's own solution of Komsa and Pasquarello's model for layered dielectrics. A band edge is the bulk's in the same functional, lined up by the potential in its layer. Every functional's start, top and end were solved with a search for lower electronic states. This is one step at one site of one model, and another mechanism can be lower. The energies have no vibrations, tunnelling or temperature.", "known_errors": "Against 10 measured activation energies of H₂'s reaction with dangling bonds and of the H's loss, with zero-point terms, HSE06 was 0.35 eV off on average (16% of their size). That missed our marks, but beat predicting no change between like cases. The others' mean misses were: HISS 0.36 eV (17%), r²SCAN 0.39 eV (18%). At the Si and Ge of a channel, its barriers counted from H₂ in the gas were on average 0.33 eV too low (21%), and its energies to free an H atom 0.48 eV too high (18%). Some of the measured barriers count from H₂ dissolved in the oxide, which could move that first error by 0.1 eV (6%) either way. Those are all in Si, SiGe, SiC or SiO₂, and no other material's, passivant's or step's energy was checked. In 162 cases drawn at random, a wider search from another seed found a top over 0.1 eV lower in r²SCAN for 11, by up to 1.05 eV (65% of its barrier). In 124 cases, VASP's r²SCAN barrier on the same structures differed by 0.01 eV on average (0.9%).", "conventions": "The reaction energy is the end's less the start's. Each is this route's own local minimum, with the reactants or the products side by side, and their lowest form can lie well under it. Atoms keep their numbers in the clean stack, but for added ones and the site's own H, which follow those, and z runs across the layers. Each near atom is given in one periodic image, so a bond may cross the cell's edge. An IAO charge is an atom's charge in our DFT code's intrinsic atomic orbitals. This thin cell's gap is wider than the bulk's, so it can hold a carrier on atoms that it would leave in a thick layer.", "bonds_in_HSE06": {"broken": ["H293–H294"], "formed": ["Si198–H293", "Si202–H293", "Si225–H294"]}, "barrier_eV": {"HSE06": 0.78, "HISS": 0.8, "r²SCAN": 0.76}, "reverse_barrier_eV": {"HSE06": 1.7, "HISS": 1.87, "r²SCAN": 1.67}, "reaction_energy_eV": {"HSE06": -0.92, "HISS": -1.08, "r²SCAN": -0.91}, "agreement_of_the_functionals": {"spread_of_the_barrier": "0.04 eV, or 5% of HSE06's barrier", "all_give_the_reaction_energy_one_sign": true}, "paths": {"HSE06": {"distance_along_it_angstrom": [0.0, 1.9, 2.88, 4.18, 6.33, 7.7, 9.25], "uncorrected_energy_eV": [0.0, 0.06, 0.07, 0.18, 0.75, -0.68, -0.94], "lengths_angstrom": {"Si198–H293": [4.33, 3.72, 3.14, 3.23, 1.62, 1.49, 1.77], "Si202–H293": [4.46, 3.25, 3.26, 3.03, 2.62, 2.47, 1.59], "Si225–H294": [4.27, 3.61, 3.78, 2.7, 1.95, 1.67, 1.45], "H293–H294": [0.74, 0.74, 0.74, 0.74, 0.91, 1.92, 1.78]}}, "r²SCAN": {"distance_along_it_angstrom": [0.0, 1.07, 2.31, 3.92, 5.18, 6.64, 8.06], "uncorrected_energy_eV": [0.0, 0.04, 0.11, 0.45, 0.75, -0.69, -0.92], "lengths_angstrom": {"Si198–H293": [4.28, 3.62, 3.69, 2.46, 1.63, 1.49, 1.73], "Si202–H293": [4.49, 3.84, 3.27, 2.82, 2.62, 2.42, 1.61], "Si225–H294": [4.29, 3.86, 3.27, 2.36, 1.96, 1.65, 1.45], "H293–H294": [0.74, 0.74, 0.74, 0.74, 0.9, 1.93, 1.8]}}}, "hydrogen's_vibrations_in_r²SCAN": {"moving_atoms_with_all_others_held": ["H293", "H294"], "harmonic_modes_per_cm": {"start": [260, 296, 442, 579, 736, 4390], "top": ["320i", 687, 1026, 1148, 1560, 2347], "end": [695, 845, 998, 1296, 1544, 2356]}, "zero_point_energy_to_add_eV": {"barrier": {"H": 0.004, "D": 0.003}, "reverse_barrier": {"H": -0.06, "D": -0.042}, "reaction_energy": {"H": 0.064, "D": 0.045}}}, "rates": {"about": "Estimates as (kT/h) exp(−barrier/kT), with any zero-point term above, and with no entropy or tunnelling. They are for atoms that already lie as at that end, so the supply of a reactant isn't in them. A barrier under 0.15 eV has none, nor has a path with no top between its ends, or an end that is held or that lies over a dip. The isotope ratio is from the harmonic partition functions of the modes above. An error of 0.1 eV is a factor of 18 at 125 °C, and of 6 at 400 °C.", "forward at 125 °C": {"log10_per_second": {"HSE06": 3.0, "HISS": 2.7, "r²SCAN": 3.2}, "spread_in_decades": 0.5, "rate_over_that_with_D_for_every_moving_H": 1.8}, "forward at 400 °C": {"log10_per_second": {"HSE06": 7.3, "HISS": 7.1, "r²SCAN": 7.4}, "spread_in_decades": 0.3, "rate_over_that_with_D_for_every_moving_H": 1.9}, "reverse at 125 °C": {"log10_per_second": {"HSE06": -7.8, "HISS": -10.0, "r²SCAN": -7.5}, "spread_in_decades": 2.5, "rate_over_that_with_D_for_every_moving_H": 1.8}, "reverse at 400 °C": {"log10_per_second": {"HSE06": 0.9, "HISS": -0.4, "r²SCAN": 1.1}, "spread_in_decades": 1.5, "rate_over_that_with_D_for_every_moving_H": 1.5}}, "electrons_in_HSE06": {"gap of Al₀.₂₅Ga₀.₇₅N, eV": 3.72, "start": {"iao_charges": {"H293": -0.01, "H294": -0.01, "Si202": 1.1, "Si225": 1.12, "Si198": 1.45}, "localised orbitals over the valence edge of Al₀.₂₅Ga₀.₇₅N": [{"eV": 4.04, "spin": "both", "filling": 0.0, "largest_shares": {"Si198": 0.14, "Si225": 0.05, "Si202": 0.04, "N238": 0.03}}]}, "top": {"iao_charges": {"H293": -0.06, "H294": 0.03, "Si202": 1.18, "Si225": 1.2, "Si198": 1.39}, "localised orbitals over the valence edge of Al₀.₂₅Ga₀.₇₅N": [{"eV": 3.77, "spin": "both", "filling": 0.0, "largest_shares": {"Si225": 0.23, "Si202": 0.21, "H294": 0.14, "N275": 0.06}}]}, "end": {"iao_charges": {"H293": -0.2, "H294": -0.16, "Si202": 1.39, "Si225": 1.27, "Si198": 1.42}, "localised orbitals over the valence edge of Al₀.₂₅Ga₀.₇₅N": [{"eV": 3.85, "spin": "both", "filling": 0.0, "largest_shares": {"H293": 0.19, "Si202": 0.15, "Si198": 0.14, "N243": 0.04}}]}}, "ends_in_HSE06": {"start": [{"atom": "H293", "bonds_angstrom": {"H294": 0.742}}, {"atom": "H294", "bonds_angstrom": {"H293": 0.742}}, {"atom": "Si202", "bonds_angstrom": {"N247": 1.728, "N289": 1.741, "N284": 1.759}, "bond_angles_degrees": [99.5, 100.5, 109.3]}, {"atom": "Si225", "bonds_angstrom": {"N287": 1.713, "N255": 1.754, "N275": 1.793}, "bond_angles_degrees": [98.9, 99.9, 112.2]}, {"atom": "Si198", "bonds_angstrom": {"N243": 1.666, "N253": 1.67, "N238": 1.679}, "bond_angles_degrees": [114.7, 118.7, 125.6]}], "end": [{"atom": "H293", "bonds_angstrom": {"Si202": 1.588, "Si198": 1.771}, "bond_angles_degrees": [132.5]}, {"atom": "H294", "bonds_angstrom": {"Si225": 1.448}}, {"atom": "Si202", "bonds_angstrom": {"H293": 1.588, "N289": 1.697, "N284": 1.7, "N247": 1.718}, "bond_angles_degrees": [92.1, 102.8, 105.9, 116.2, 118.3, 121.9]}, {"atom": "Si225", "bonds_angstrom": {"H294": 1.448, "N287": 1.714, "N255": 1.735, "N275": 1.74}, "bond_angles_degrees": [99.2, 101.0, 103.7, 107.0, 122.6, 125.3]}, {"atom": "Si198", "bonds_angstrom": {"N243": 1.686, "N253": 1.697, "N238": 1.699, "H293": 1.771}, "bond_angles_degrees": [89.1, 101.9, 110.1, 112.0, 113.6, 125.4]}]}, "near_atoms_in_HSE06_angstrom": {"start": {"H294": [-1.6, -2.73, 0.73], "H293": [-1.05, -3.22, 0.74], "Si225": [1.33, 0.34, 1.17], "Si198": [0.02, -0.08, -2.04], "Si202": [-1.14, 1.24, 0.74], "H170": [0.78, -2.24, 0.55], "N284": [-2.52, 0.29, 0.19], "N253": [1.6, 0.45, -2.09], "N238": [-1.35, 0.9, -2.15], "N287": [0.99, -0.87, 2.33], "N275": [2.64, -0.5, 0.27], "H166": [-1.6, -1.22, 2.2], "N243": [-0.28, -1.71, -2.19], "N247": [-1.24, 1.44, 2.45], "N169": [0.94, -3.03, -0.05], "Si200": [-2.83, 0.24, -1.52], "N289": [-1.65, 2.82, 0.2], "N255": [1.96, 1.6, 2.23], "N242": [2.37, 3.28, -0.04], "Si213": [-3.88, 0.57, 1.16], "Si206": [3.56, -1.56, 1.41], "Si233": [2.19, -0.8, 3.62], "Si197": [2.82, 2.84, 1.59], "Ga149": [1.82, 0.56, -4.04], "N236": [-3.73, -2.48, 0.35], "Ga147": [-1.38, 1.27, -4.08], "H158": [-1.8, -3.95, -1.63], "Ga146": [-0.48, -1.83, -4.14], "N133": [0.01, 0.01, -4.61], "N245": [3.71, -0.57, 2.84], "Si217": [-3.02, 3.51, 1.19], "Si191": [-3.85, -3.97, 1.26], "H178": [-1.96, -5.25, 1.35], "N177": [-2.7, -4.98, 2.0]}, "top, those over 0.1 Å from the start": {"H294": [0.0, 0.0, 0.0], "H293": [-0.23, -0.78, -0.42], "Si225": [1.44, 0.38, 1.26], "Si198": [-0.04, -0.23, -1.94], "Si202": [-1.21, 1.33, 0.78], "N243": [-0.31, -1.84, -2.35], "N169": [0.84, -3.06, -0.07], "N255": [2.02, 1.63, 2.29]}, "end, those over 0.1 Å from the start": {"H294": [1.0, 1.23, 0.44], "H293": [-0.39, 0.27, -0.1], "Si225": [1.8, 0.41, 1.32], "Si198": [-0.11, -0.05, -1.81], "Si202": [-1.43, 1.2, 0.66], "N284": [-2.75, 0.28, 0.13], "N253": [1.51, 0.43, -2.0], "N238": [-1.47, 0.89, -2.19], "N287": [1.12, -0.79, 2.34], "N275": [2.84, -0.55, 0.32], "H166": [-1.46, -1.26, 2.06], "N247": [-1.19, 1.39, 2.35], "N169": [0.86, -2.99, 0.01], "Si200": [-2.96, 0.24, -1.58], "N289": [-1.74, 2.79, 0.15], "N255": [2.34, 1.64, 2.43], "N242": [2.36, 3.32, 0.07], "Si213": [-4.03, 0.57, 1.16], "Si206": [3.68, -1.64, 1.44], "Si197": [2.92, 2.98, 1.7], "Ga149": [1.72, 0.55, -3.96], "N236": [-3.61, -2.54, 0.34], "N245": [3.79, -0.64, 2.87], "Si191": [-3.78, -4.03, 1.24], "H178": [-1.89, -5.32, 1.3], "N177": [-2.61, -5.02, 1.96]}}, "run_times": ["r²SCAN relaxation in our DFT code (292 atoms): 58 s on 16 vCPUs (AMD EPYC).", "r²SCAN single point with a search for lower states in our DFT code, 4 runs (292 to 293 atoms): 137 to 284 s each on 16 vCPUs (AMD EPYC, Intel Xeon).", "sketches of the reaction's routes from a model of springs: 6 s on 2 vCPUs (AMD EPYC).", "searches for saddles and their ends with a learned potential, and not DFT (293 atoms): 26 s on one shared H100.", "r²SCAN single point in our DFT code, 2 runs (293 atoms): 37 to 96 s each on 16 vCPUs (AMD EPYC, Intel Xeon).", "r²SCAN relaxation of a reaction's end in our DFT code, 2 runs (293 atoms): 200 to 313 s each on 16 vCPUs (AMD EPYC, Intel Xeon).", "r²SCAN elastic band in our DFT code (293 atoms): 1,137 s on 16 vCPUs (AMD EPYC).", "HSE06 relaxation in our DFT code (292 atoms): 342 s on 16 vCPUs (AMD EPYC).", "HSE06 single point with a search for lower states in our DFT code (292 atoms): 37 s on one H200.", "HSE06 relaxation of a reaction's end in our DFT code, 2 runs (293 atoms): 472 to 934 s each on 16 vCPUs (AMD EPYC, Intel Xeon).", "HSE06 elastic band in our DFT code (293 atoms): 3,850 s on 32 vCPUs (AMD EPYC).", "HSE06 single point with a search for lower states in our DFT code, 3 runs (293 atoms): 588 to 1,116 s each on 32 vCPUs (AMD EPYC, Intel Xeon).", "HISS single point with a search for lower states in our DFT code, 3 runs (293 atoms): 674 to 742 s each on 32 vCPUs (AMD EPYC).", "HISS single point with a search for lower states in our DFT code (292 atoms): 59 s on one H200.", "r²SCAN displacements of hydrogen in our DFT code, 3 runs (293 atoms): 372 to 1,096 s each on 16 vCPUs (AMD EPYC, Intel Xeon)."]}